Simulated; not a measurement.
{"formula": "Sr4GaAs4", "space_group": "P4_2/nmc", "property": "electric field gradients and quadrupole couplings", "method": {"name": "r²SCAN+rVV10", "program": "dft", "known_error": "In our tests on 74 crystals, 83 quadrupole couplings of various elements lay typically 10% from the measured ones, and within 25% four times in five, though small ones can be far off."}, "notes": ["The gradients are for atoms at rest. Vzz is the tensor's principal value of largest size. A coupling is the size of eQVzz/h, for the isotope's tabulated quadrupole moment Q (Stone, IAEA, INDC(NDS)-0833, 2021)."], "caution": "Some of these results are doubtful; see the notes after them.", "values": {"sites": {"Sr": {"Vzz_1e21_V_per_m2": -2.45, "asymmetry": 0.44, "isotope": "87Sr", "quadrupole_coupling_size_MHz": 18.1, "highest_NQR_line_MHz": 2.97}, "Ga": {"Vzz_1e21_V_per_m2": 0.8, "asymmetry": 0.0, "isotope": "69Ga", "quadrupole_coupling_size_MHz": 3.33, "highest_NQR_line_MHz": 1.66}, "As": {"Vzz_1e21_V_per_m2": 13.3, "asymmetry": 0.21, "Vzz_axis": "towards a neighbouring Ga", "isotope": "75As", "quadrupole_coupling_size_MHz": 99.7, "highest_NQR_line_MHz": 50.2}}}, "structure": {"origin_choice": 2, "cell": {"a": 8.95, "c": 6.505}, "sites": [["Sr", "8g", 0.25, 0.0166, 0.5572], ["Ga", "2a", 0.75, 0.25, 0.75], ["As", "8g", 0.25, 0.5165, 0.0423]], "relaxed_in": "r²SCAN+rVV10", "starting_structure": "a calculated one from the Alexandria database"}, "ground_state": {"method": "r²SCAN+rVV10", "program": "dft", "energy_above_hull_meV_per_atom": 56, "magnetic_order": "none"}, "notes_on_the_results": {"notes": ["By Löwdin's projections, As's p orbital along the axis of Vzz holds 1.14 electrons, and the two across it 1.38 each on average. These counts move charge from anions to cations, so they compare only between sites with like neighbours, and to about 0.03 electron. In our tests such counts followed large changes of a gradient, but not always those of about 10%.", "At Sr and Ga, a coarser mesh of k-points may change the gradient by up to a quarter, or by 0.04 × 10²¹ V/m² where it is small."]}, "run_times": {"this_property": ["r²SCAN+rVV10 single point with electric field gradients, 2 runs (18 atoms): 21 s (160 k-points) and 32 s (350 k-points) on 16 vCPUs (Intel Xeon).", "r²SCAN+rVV10 single point (18 atoms, 160 k-points): 33 s on 16 vCPUs (Intel Xeon).", "Together these used 23 vCPU-minutes."]}}